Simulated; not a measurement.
{"formula": "YCuAsO", "space_group": "P4/nmm", "property": "plasma frequency and Fermi velocity", "method": {"name": "r²SCAN", "program": "The DFT code and BoltzTraP2 26.3.1", "known_error": "In our tests on 28 metals, its plasma frequencies missed the measured ones by 13% in the median and were mostly too high, most of all in the magnets Fe and FeSn, at 1.7 and 2.6 times the measured."}, "notes": ["BoltzTraP2 interpolated the bands from 164 irreducible k-points. The sums over the Fermi surface are at 300 K, without spin–orbit coupling. The plasma frequency is Drude's, unscreened. All electrons are taken to have one mean free path λ, which isn't calculated. Correlations that make electrons heavier are left out.", "The remaining notes are on the crystal's structure and ground state.", "r²SCAN binds monovalent Cu in oxides too weakly against divalent Cu and the metal, by about 0.1 eV for each Cu atom in our test against measurement. So it makes Cu₂O unstable against CuO and Cu, though the real one is stable."], "structure": {"origin_choice": 2, "cell": {"a": 3.885, "c": 8.622}, "sites": [["Y", "2c", 0.25, 0.25, 0.3719], ["Cu", "2a", 0.75, 0.25, 0], ["As", "2c", 0.25, 0.25, 0.8316], ["O", "2b", 0.75, 0.25, 0.5]], "relaxed_in": "r²SCAN", "starting_structure": "a calculated one from the Open Quantum Materials Database"}, "values": {"plasma_frequency_eV": 3.56, "rms_fermi_velocity_1e5_m_per_s": 4.14, "resistivity_times_mean_free_path_1e-16_ohm_m2": 18.2, "lowest_plasma_frequency_eV": 1.47, "highest_plasma_frequency_eV": 4.23, "resistivity_times_mean_free_path_along_best_axis_1e-16_ohm_m2": 13.2, "resistivity_times_mean_free_path_along_worst_axis_1e-16_ohm_m2": 75.4}, "ground_state": {"method": "r²SCAN", "program": "dft", "energy_above_hull_meV_per_atom": 23, "magnetic_order": "none"}, "notes_on_the_results": {"notes": ["The plasma frequency is 4.23 eV in the ab plane and 1.47 along c, with a root mean square of 3.56. On their own k-mesh, these sums have 0.46 states per eV and atom at the Fermi level.", "The resistivity times λ is 13.2 × 10⁻¹⁶ Ω m² in the ab plane and 75.4 along c, with a harmonic mean of 18.2."]}, "run_times": {"this_property": ["r²SCAN single point with band energies, 2 runs (8 atoms, 384 k-points): 17 s (bands at 72 k-points) and 20 s (bands at 164 k-points) on 4 vCPUs (AMD EPYC).", "r²SCAN single point with band energies (8 atoms, 384 k-points, bands at 320 k-points): 8 s on 16 vCPUs (AMD EPYC).", "BoltzTraP2, band interpolation and Boltzmann transport, 2 runs (8 atoms, 4 bands): 4 s (72 irreducible k-points) and 5 s (164 irreducible k-points) on 4 vCPUs (AMD EPYC).", "Together these used 5.2 vCPU-minutes."]}}